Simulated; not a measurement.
{"material": "amorphous SiO₂/largely crystalline HfO₂ with an oxide layer of 50% La and 50% Zr, at 3.6×10¹⁴ cations/cm²", "family": "thinner and thicker dipole layers between amorphous silica and largely crystalline hafnia", "design": {"dopant": "La", "codopant": "Zr", "share": 50, "cations": 4}, "added_cations_1e14_per_cm2": {"La": 1.81, "Zr": 1.81}, "method": "Learned potentials made this structure. NEP89 quenched the two films, and PET-MAD relaxed them, and then, with every mass set to 25 u, melted the middle of the stack at 5000 K, held it at 3200 K for 4.5 ps, cooled it to 1400 K in 9 ps and then to 100 K, and relaxed it. r²SCAN at 500 eV (PAW, Γ point, dipole correction) then relaxed it for up to 12 steps, towards 0.12 eV/Å. Atoms tagged 0 stayed where the potentials put them, and those tagged 2 moved as one body. The undoped stacks' and crystalline oxides' values were calculated beforehand in the DFT code, with the same PAW files. A threshold shift is the vacuum step of a blank, which is the same stack with a layer of HfO₂, less this stack's. The blank's layer has as many cations as this one. What HSE06 adds to the blank is taken from a blank with eight. No cell was tested for whether bonds still join the silica to the hafnia.", "check_against_measurements": "At this dose the method failed its check. With La, Al and Y, mean shifts from the blank were 0.165 V off, where predicting no shift gives 0.166, though the three came out in the measured order. From the stack with no layer, which wasn't the check's zero, they were 0.05 V off. The measured values were interpolated or scaled from other doses, and the other elements and quantities are unchecked at this one. Measured with La alone, in other stacks: −55 mV for each 10¹⁴/cm² (Suarez-Segovia et al., IEEE Electron Device Letters), and −0.35 V from a cap of unknown dose (Sato et al., VLSI Symposium 2008). No measured shift was compared for Zr.", "limits": "There is no silicon channel, gate metal or fixed charge, and the layer was put at the interface by hand. The potentials have no explicit long-range electrostatics. PET-MAD's energies favour large dipoles more than r²SCAN's do, so it probably exaggerates differences between layers. The slab's free faces can set its gap. The melt's height is fixed by an assumed volume for each oxide, which the added thickness mostly repeats.", "note": "This is one small glass. Its step scatters from glass to glass by 0.6 to 1.2 V, depending on the layer, so only the mean of many is a prediction. A state's shares are as the DFT code divides it among the atoms, and another division would give other shares.", "zero_of_the_shifts": "The blank only adds HfO₂ to HfO₂, which should shift nothing, yet its vacuum step lies 0.21 ± 0.05 V from that of the stack with no layer, for an unknown cause. So the zero of these shifts is unsure by about that much, and those from the blank were mostly more negative than the measured ones.", "threshold_shift_of_all_cells_V": {"mean": -0.257, "standard_error": 0.071, "cells": 127, "mean_from_the_stack_with_no_layer": -0.046}, "r2SCAN": {"vacuum_step_hafnia_less_silica_eV": -1.027, "slab_gap_eV": 4.1, "highest_filled_state_shares": {"O": 0.94, "Si": 0.01, "Hf": 0.04, "Zr": 0.01, "La": 0.0}, "lowest_empty_state_shares": {"O": 0.4, "Si": 0.0, "Hf": 0.59, "Zr": 0.01, "La": 0.01}, "threshold_shift_V": -0.859, "largest_force_left_eV_per_angstrom": 1.476, "dopants": {"La": {"effective_coordination_number": 5.12, "oxygen_bond_angstrom": 2.443, "share_of_its_oxygens_on_Si": 0.27, "share_of_its_oxygens_on_Hf": 0.73}, "Zr": {"effective_coordination_number": 5.27, "oxygen_bond_angstrom": 2.098, "share_of_its_oxygens_on_Si": 0.33, "share_of_its_oxygens_on_Hf": 0.75}}, "Si_O_Si_bridges": 44, "oxygens_on_one_Si": 8, "O_O_bonds": 0}, "structure_from_the_learned_potentials": {"cell_angstrom": [10.5, 10.5, 29.0], "elements": "O O Si O Si Si Si O O O O Si O O O O O O O Si O Si O Si O Si Si O O Si O Si O O O O O Si O O Si O Si Si O O Si O O O O Si Si O O O Si O Si O O O O O O O O Si O Si Si O Hf O O Hf O Hf O O Hf O Hf O O O O O Hf Hf O O Hf O O O O Hf O O Hf O O O O O O O Hf Hf O O O O Hf O Hf O Hf Hf O O Hf Hf Hf O O Hf O O Hf O Hf O O O O Hf O Hf O O O O Zr Zr O O La O La O O O O", "tags": "01110001101101101001010101101101101111000100010111111011000110001001110122111111122221211221121121211211112212212122222112221121222221112211212111111111111", "positions_angstrom": [[1.367, 3.552, 9.425], [1.167, 4.722, 11.92], [7.002, 4.666, 9.889], [1.454, 4.686, 14.658], [2.68, 0.043, 7.63], [1.785, 3.06, 7.929], [7.221, 2.867, 6.314], [5.458, 2.156, 11.14], [8.988, 9.036, 11.306], [1.906, 1.447, 7.862], [6.442, 8.92, 11.826], [3.378, 0.208, 14.069], [5.672, 4.278, 9.017], [9.952, 1.46, 14.508], [6.007, 8.126, 14.445], [3.459, 10.0, 8.976], [9.846, 0.12, 17.35], [0.466, 3.497, 7.004], [2.461, 7.602, 8.956], [4.224, 2.505, 12.123], [6.526, 1.433, 5.913], [2.53, 8.079, 12.31], [8.234, 2.994, 7.666], [7.578, 9.756, 10.986], [9.153, 5.465, 6.936], [6.312, 7.679, 12.898], [7.373, 3.739, 14.274], [6.089, 9.77, 7.147], [7.696, 0.798, 11.431], [7.026, 2.252, 11.579], [8.081, 5.749, 9.254], [0.058, 9.386, 11.273], [2.824, 2.653, 11.329], [5.876, 3.805, 6.527], [4.165, 1.262, 13.153], [1.007, 8.237, 11.892], [6.202, 5.361, 11.105], [2.172, 4.061, 10.808], [10.291, 7.312, 8.249], [7.688, 7.738, 7.724], [4.943, 3.433, 7.837], [0.072, 9.38, 14.55], [8.811, 6.591, 8.057], [9.366, 3.856, 6.784], [3.839, 0.305, 6.482], [3.575, 8.337, 11.108], [5.399, 0.698, 6.879], [3.442, 5.171, 10.771], [10.292, 6.415, 13.551], [7.742, 6.908, 12.831], [3.085, 9.131, 13.465], [1.176, 5.55, 13.345], [8.724, 6.069, 13.812], [5.242, 8.067, 8.937], [7.709, 3.36, 10.59], [9.803, 3.013, 17.472], [3.756, 8.474, 9.508], [8.5, 3.417, 5.394], [6.584, 8.789, 8.314], [4.971, 6.744, 12.604], [2.404, 6.718, 13.228], [1.533, 9.385, 7.333], [3.312, 3.668, 7.627], [7.314, 9.8, 9.363], [7.026, 2.585, 13.182], [0.505, 9.265, 9.726], [5.182, 1.82, 8.069], [0.395, 0.29, 13.878], [6.268, 4.844, 14.592], [4.749, 5.323, 11.808], [1.046, 8.33, 8.512], [0.333, 0.195, 12.214], [8.455, 9.6, 22.071], [4.957, 0.536, 23.599], [3.114, 10.073, 17.972], [3.367, 7.846, 15.306], [1.747, 6.904, 19.416], [8.177, 4.322, 17.702], [8.236, 6.973, 19.657], [4.97, 7.204, 19.417], [10.04, 10.375, 19.313], [10.202, 5.468, 21.79], [1.45, 4.349, 22.075], [3.205, 0.212, 21.787], [3.203, 5.46, 21.781], [1.908, 0.792, 14.308], [10.205, 0.217, 21.779], [8.803, 4.463, 19.728], [3.534, 6.013, 19.684], [6.705, 6.936, 23.172], [1.453, 0.534, 23.6], [3.51, 5.125, 17.918], [6.066, 9.629, 16.254], [1.45, 2.976, 23.55], [4.065, 6.073, 15.338], [7.81, 10.211, 15.414], [4.95, 2.978, 23.554], [10.272, 2.989, 19.504], [3.202, 2.934, 21.593], [7.798, 3.123, 15.751], [6.747, 1.017, 19.576], [8.452, 5.788, 23.606], [1.748, 7.774, 16.441], [1.45, 9.736, 19.967], [1.046, 1.511, 19.256], [8.192, 9.673, 19.923], [10.203, 8.191, 21.593], [6.704, 8.189, 21.589], [6.683, 8.195, 19.357], [10.204, 6.938, 23.178], [4.954, 5.786, 23.595], [5.44, 9.808, 19.94], [10.205, 2.941, 21.592], [1.166, 4.442, 19.887], [3.205, 6.933, 23.168], [3.204, 8.185, 21.584], [10.205, 1.684, 23.173], [6.706, 0.217, 21.782], [6.705, 1.682, 23.177], [3.044, 1.044, 19.2], [8.832, 1.525, 19.703], [8.455, 0.535, 23.599], [1.454, 9.6, 22.071], [3.204, 1.683, 23.178], [10.062, 6.38, 19.528], [4.878, 1.85, 19.573], [8.453, 8.23, 23.545], [1.896, 8.536, 18.321], [4.953, 8.228, 23.543], [8.456, 2.976, 23.547], [4.953, 4.345, 22.074], [6.705, 5.464, 21.783], [8.454, 4.352, 22.077], [7.116, 8.115, 17.265], [8.658, 4.473, 13.594], [4.83, 4.468, 20.029], [1.456, 8.228, 23.544], [4.955, 9.599, 22.071], [6.928, 2.874, 18.426], [4.953, 3.544, 18.328], [1.456, 5.787, 23.601], [10.351, 8.37, 18.494], [6.699, 2.938, 21.596], [8.261, 6.447, 15.337], [5.984, 6.388, 15.906], [8.822, 1.304, 16.088], [4.271, 10.24, 15.309], [6.597, 0.358, 17.696], [9.499, 8.296, 16.211], [6.315, 5.112, 17.434], [1.628, 4.353, 16.842], [4.707, 8.081, 16.71], [3.206, 2.538, 17.793], [4.522, 3.993, 12.743], [9.916, 5.686, 17.667]]}, "structure_after_r2SCAN": {"cell_angstrom": [10.5, 10.5, 29.0], "elements": "O O Si O Si Si Si O O O O Si O O O O O O O Si O Si O Si O Si Si O O Si O Si O O O O O Si O O Si O Si Si O O Si O O O O Si Si O O O Si O Si O O O O O O O O Si O Si Si O Hf O O Hf O Hf O O Hf O Hf O O O O O Hf Hf O O Hf O O O O Hf O O Hf O O O O O O O Hf Hf O O O O Hf O Hf O Hf Hf O O Hf Hf Hf O O Hf O O Hf O Hf O O O O Hf O Hf O O O O Zr Zr O O La O La O O O O", "tags": "01110001101101101001010101101101101111000100010111111011000110001001110122111111122221211221121121211211112212212122222112221121222221112211212111111111111", "positions_angstrom": [[1.367, 3.552, 9.425], [1.155, 4.838, 11.781], [6.995, 4.684, 9.896], [1.764, 4.502, 14.396], [2.68, 0.043, 7.63], [1.785, 3.06, 7.929], [7.221, 2.867, 6.314], [5.421, 2.153, 11.14], [9.017, 9.082, 11.326], [1.906, 1.447, 7.862], [6.531, 8.846, 11.913], [3.423, 0.149, 14.044], [5.672, 4.278, 9.017], [9.973, 1.382, 14.349], [6.046, 7.953, 14.584], [3.459, 10.0, 8.976], [10.257, -0.08, 17.066], [0.466, 3.497, 7.004], [2.461, 7.602, 8.956], [4.218, 2.545, 12.149], [6.526, 1.433, 5.913], [2.499, 8.081, 12.225], [8.234, 2.994, 7.666], [7.585, 9.744, 11.003], [9.153, 5.465, 6.936], [6.451, 7.625, 13.016], [7.48, 3.664, 14.289], [6.089, 9.77, 7.147], [7.649, 0.792, 11.425], [6.992, 2.249, 11.579], [8.081, 5.749, 9.254], [0.092, 9.377, 11.27], [2.823, 2.716, 11.348], [5.876, 3.805, 6.527], [4.111, 1.332, 13.198], [0.974, 8.127, 11.821], [6.219, 5.462, 11.088], [2.194, 4.105, 10.774], [10.291, 7.312, 8.249], [7.688, 7.738, 7.724], [4.943, 3.433, 7.837], [0.001, 9.277, 14.251], [8.811, 6.591, 8.057], [9.366, 3.856, 6.784], [3.839, 0.305, 6.482], [3.619, 8.252, 11.08], [5.399, 0.698, 6.879], [3.491, 5.199, 10.77], [10.453, 6.333, 13.669], [7.892, 6.905, 13.057], [3.106, 9.172, 13.278], [1.304, 5.506, 13.273], [8.89, 5.982, 13.965], [5.242, 8.067, 8.937], [7.671, 3.367, 10.591], [10.524, 3.058, 17.227], [3.756, 8.474, 9.508], [8.5, 3.417, 5.394], [6.584, 8.789, 8.314], [5.049, 6.738, 12.722], [2.498, 6.73, 13.167], [1.533, 9.385, 7.333], [3.312, 3.668, 7.627], [7.314, 9.8, 9.363], [6.991, 2.602, 13.161], [0.505, 9.265, 9.726], [5.182, 1.82, 8.069], [0.459, 0.253, 13.796], [6.389, 4.76, 14.794], [4.78, 5.357, 11.823], [1.046, 8.33, 8.512], [0.55, 0.192, 12.115], [9.524, 9.425, 21.738], [6.026, 0.36, 23.265], [4.421, 10.108, 17.683], [3.823, 7.73, 14.873], [2.85, 6.822, 18.814], [9.157, 4.53, 17.567], [9.252, 6.749, 18.635], [6.015, 6.956, 19.343], [11.02, 10.272, 18.903], [11.272, 5.293, 21.457], [2.52, 4.174, 21.742], [4.274, 0.037, 21.454], [4.272, 5.284, 21.447], [1.953, 0.649, 14.444], [11.274, 0.042, 21.446], [9.883, 4.451, 19.505], [4.516, 5.826, 19.356], [7.774, 6.76, 22.839], [2.522, 0.359, 23.266], [4.84, 5.094, 17.484], [6.211, 9.611, 16.344], [2.52, 2.801, 23.216], [4.079, 5.87, 15.277], [7.687, 10.297, 15.164], [6.019, 2.802, 23.22], [11.236, 2.885, 19.102], [4.272, 2.758, 21.26], [8.021, 2.961, 15.647], [7.761, 0.942, 19.411], [9.521, 5.612, 23.272], [2.247, 8.173, 15.988], [2.599, 9.72, 19.54], [1.982, 1.405, 18.692], [9.252, 9.45, 19.627], [11.273, 8.015, 21.259], [7.773, 8.014, 21.256], [7.658, 8.005, 19.08], [11.274, 6.763, 22.844], [6.023, 5.611, 23.261], [6.505, 9.621, 19.655], [11.274, 2.766, 21.258], [2.254, 4.359, 19.531], [4.274, 6.757, 22.835], [4.273, 8.01, 21.251], [11.275, 1.509, 22.84], [7.775, 0.041, 21.448], [7.774, 1.507, 22.844], [4.026, 0.998, 18.96], [9.864, 1.393, 19.48], [9.524, 0.359, 23.266], [2.523, 9.424, 21.738], [4.274, 1.507, 22.844], [11.227, 6.355, 19.118], [5.882, 1.699, 19.41], [9.523, 8.054, 23.212], [3.05, 8.541, 17.811], [6.022, 8.052, 23.209], [9.525, 2.801, 23.214], [6.023, 4.169, 21.741], [7.774, 5.288, 21.45], [9.524, 4.176, 21.744], [7.29, 8.047, 17.058], [8.687, 4.444, 13.517], [5.783, 4.277, 19.732], [2.526, 8.053, 23.21], [6.025, 9.423, 21.738], [8.031, 2.78, 18.268], [6.075, 3.332, 18.067], [2.525, 5.612, 23.268], [11.389, 8.299, 18.267], [7.768, 2.762, 21.263], [8.632, 6.192, 15.56], [6.112, 6.151, 16.245], [8.887, 1.134, 16.027], [4.456, 10.041, 15.111], [7.29, 0.39, 17.535], [10.203, 8.067, 16.144], [7.228, 5.017, 17.466], [2.75, 4.315, 16.392], [4.717, 7.839, 16.769], [4.263, 2.457, 17.55], [4.579, 4.03, 12.752], [11.178, 5.613, 17.32]]}, "run_times": ["melt and quench of 2 cells with the learned potential PET-MAD, 64 runs (155 atoms): 3,767 to 5,596 s each on 4 vCPUs (AMD EPYC, Intel Xeon).", "r²SCAN relaxation, 128 runs (155 atoms): 109 to 782 s each on 16 vCPUs (AMD EPYC, Intel Xeon).", "HSE06 single point, 3 runs (155 atoms): 532 to 714 s each on 16 vCPUs (AMD EPYC, Intel Xeon)."]}